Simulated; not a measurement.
{"series": "GaN with 4 Mg on cation sites and 4 Ti on cation sites, in a cell of 48 formula units, as a film", "what_changes": "the strain", "about": "These values are gathered from the members' own records, and the series may have further members that aren't given here. A pair of members is compared in the methods that have both. The methods disagree on it if two put it in opposite orders, each by more than any stated margin, and it's otherwise too close to tell if one is within that margin. Signs are counted likewise. A percentage is null where the mean size is within the margin. Agreement between methods doesn't show that they're right.", "quantities": [{"quantity": "the wurtzite phase's gap, in eV", "methods_and_checks": ["DFT, from structures that the learned potential PET-MAD proposed. Each semilocal functional has its own relaxations, and any other method is a single point on those of r²SCAN+rVV10. A film is a bulk cell, strained from its own composition's stress-free wurtzite phase. The gap counts a defect's level. The nearest checks against measurements follow. The HSE06 gap, against AlScN, AlBN, AlYN and ZnMgO films: 12% off on 13 values (mark 10%); the changes are 39% off; 7 of 8 go the right way. This missed our marks."], "members": [{"member": "-2%", "r²SCAN+rVV10": 1.97, "r²SCAN": 1.99, "PBEsol": 1.68, "LDA": 1.64, "HSE06": 2.86}, {"member": "0%", "r²SCAN+rVV10": 2.09, "r²SCAN": 2.1, "PBEsol": 1.8, "LDA": 1.76, "HSE06": 2.98}, {"member": "2%", "r²SCAN+rVV10": 2.11, "r²SCAN": 2.12, "PBEsol": 1.8, "LDA": 1.79, "HSE06": 3.0}], "agreement": {"margin": 0.03, "all methods": {"on_each_member's_sign": {"agree": 3, "disagree": 0}, "on_each_pair's_order": {"agree": 2, "disagree": 0, "too_close_to_tell": 1}}, "r²SCAN against r²SCAN+rVV10": {"on_each_member's_sign": {"agree": 3, "disagree": 0}, "on_each_pair's_order": {"agree": 2, "disagree": 0, "too_close_to_tell": 1}, "mean_difference": 0.0133, "mean_absolute_difference_as_percent_of_the_mean_size": 0.6, "mean_absolute_difference_in_changes_between_members_as_percent_of_their_mean_size": 7.1}, "PBEsol against r²SCAN+rVV10": {"on_each_member's_sign": {"agree": 3, "disagree": 0}, "on_each_pair's_order": {"agree": 2, "disagree": 0, "too_close_to_tell": 1}, "mean_difference": -0.297, "mean_absolute_difference_as_percent_of_the_mean_size": 14.4, "mean_absolute_difference_in_changes_between_members_as_percent_of_their_mean_size": 14.3}, "LDA against r²SCAN+rVV10": {"on_each_member's_sign": {"agree": 3, "disagree": 0}, "on_each_pair's_order": {"agree": 2, "disagree": 0, "too_close_to_tell": 1}, "mean_difference": -0.327, "mean_absolute_difference_as_percent_of_the_mean_size": 15.9, "mean_absolute_difference_in_changes_between_members_as_percent_of_their_mean_size": 7.1}, "HSE06 against r²SCAN+rVV10": {"on_each_member's_sign": {"agree": 3, "disagree": 0}, "on_each_pair's_order": {"agree": 2, "disagree": 0, "too_close_to_tell": 1}, "mean_difference": 0.89, "mean_absolute_difference_as_percent_of_the_mean_size": 43.3, "mean_absolute_difference_in_changes_between_members_as_percent_of_their_mean_size": 0.0}}}, {"quantity": "the barrier to uniform reversal by the layered hexagonal structure, in meV per formula unit", "methods_and_checks": ["DFT, from structures that the learned potential PET-MAD proposed. Each semilocal functional has its own relaxations, and any other method is a single point on those of r²SCAN+rVV10. A film is a bulk cell, strained from its own composition's stress-free wurtzite phase. A barrier is its top over the starting state, so it leaves out the larger climb from any lower structure on the way. Barriers have no measured values. The nearest checks against measurements follow, for r²SCAN+rVV10. The steepest slope of a uniform reversal's energy against its polarisation, in stress-free cells, against alloy films' coercive fields: 4.0 times as large on 9 values (mark 50%). This missed our marks. In clamped AlScN it's 6 times. Films switch by nuclei and moving walls. That slope's relative changes, against those of coercive fields: the changes are 39% off; 12 of 14 go the right way. This met our marks."], "members": [{"member": "-2%", "r²SCAN+rVV10": 574.2, "r²SCAN": 563.0, "PBEsol": 545.7, "LDA": 573.0, "HSE06": 571.7}, {"member": "0%", "r²SCAN+rVV10": 456.0, "r²SCAN": 454.4, "PBEsol": 432.1, "LDA": 450.8, "HSE06": 461.2}, {"member": "2%", "r²SCAN+rVV10": 355.2, "r²SCAN": 359.7, "PBEsol": 335.9, "LDA": 348.0, "HSE06": 365.1}], "agreement": {"margin": 2.0, "all methods": {"on_each_member's_sign": {"agree": 3, "disagree": 0}, "on_each_pair's_order": {"agree": 3, "disagree": 0}}, "r²SCAN against r²SCAN+rVV10": {"on_each_member's_sign": {"agree": 3, "disagree": 0}, "on_each_pair's_order": {"agree": 3, "disagree": 0}, "mean_difference": -2.77, "mean_absolute_difference_as_percent_of_the_mean_size": 1.2, "mean_absolute_difference_in_changes_between_members_as_percent_of_their_mean_size": 7.2}, "PBEsol against r²SCAN+rVV10": {"on_each_member's_sign": {"agree": 3, "disagree": 0}, "on_each_pair's_order": {"agree": 3, "disagree": 0}, "mean_difference": -23.9, "mean_absolute_difference_as_percent_of_the_mean_size": 5.2, "mean_absolute_difference_in_changes_between_members_as_percent_of_their_mean_size": 4.2}, "LDA against r²SCAN+rVV10": {"on_each_member's_sign": {"agree": 3, "disagree": 0}, "on_each_pair's_order": {"agree": 3, "disagree": 0}, "mean_difference": -4.53, "mean_absolute_difference_as_percent_of_the_mean_size": 1.0, "mean_absolute_difference_in_changes_between_members_as_percent_of_their_mean_size": 2.7}, "HSE06 against r²SCAN+rVV10": {"on_each_member's_sign": {"agree": 3, "disagree": 0}, "on_each_pair's_order": {"agree": 3, "disagree": 0}, "mean_difference": 4.2, "mean_absolute_difference_as_percent_of_the_mean_size": 1.3, "mean_absolute_difference_in_changes_between_members_as_percent_of_their_mean_size": 5.7}}}, {"quantity": "the barrier on the lowest free path found, in meV per formula unit", "methods_and_checks": ["DFT, from structures that the learned potential PET-MAD proposed. Each semilocal functional has its own relaxations, and any other method is a single point on those of r²SCAN+rVV10. A film is a bulk cell, strained from its own composition's stress-free wurtzite phase. A barrier is its top over the starting state, so it leaves out the larger climb from any lower structure on the way. On a free path the rows of atoms needn't reverse in step, so its barrier depends on the cell's size. The main method is r²SCAN+rVV10. The other methods have only the saddle that is highest in the main one. Barriers have no measured values. The nearest checks against measurements follow, for r²SCAN+rVV10. The steepest slope of a uniform reversal's energy against its polarisation, in stress-free cells, against alloy films' coercive fields: 4.0 times as large on 9 values (mark 50%). This missed our marks. In clamped AlScN it's 6 times. Films switch by nuclei and moving walls. That slope's relative changes, against those of coercive fields: the changes are 39% off; 12 of 14 go the right way. This met our marks."], "members": [{"member": "-2%", "r²SCAN+rVV10": 114.4, "r²SCAN": 107.9, "PBEsol": 106.6, "LDA": 113.9, "HSE06": 104.9}, {"member": "0%", "r²SCAN+rVV10": 103.8, "r²SCAN": 98.2, "PBEsol": 96.9, "LDA": 103.3, "HSE06": 95.9}, {"member": "2%", "r²SCAN+rVV10": 92.8, "r²SCAN": 88.4, "PBEsol": 86.7, "LDA": 92.1, "HSE06": 86.6}], "agreement": {"margin": 2.0, "all methods": {"on_each_member's_sign": {"agree": 3, "disagree": 0}, "on_each_pair's_order": {"agree": 3, "disagree": 0}}, "r²SCAN against r²SCAN+rVV10": {"on_each_member's_sign": {"agree": 3, "disagree": 0}, "on_each_pair's_order": {"agree": 3, "disagree": 0}, "mean_difference": -5.5, "mean_absolute_difference_as_percent_of_the_mean_size": 5.3, "mean_absolute_difference_in_changes_between_members_as_percent_of_their_mean_size": 9.7}, "PBEsol against r²SCAN+rVV10": {"on_each_member's_sign": {"agree": 3, "disagree": 0}, "on_each_pair's_order": {"agree": 3, "disagree": 0}, "mean_difference": -6.93, "mean_absolute_difference_as_percent_of_the_mean_size": 6.7, "mean_absolute_difference_in_changes_between_members_as_percent_of_their_mean_size": 7.9}, "LDA against r²SCAN+rVV10": {"on_each_member's_sign": {"agree": 3, "disagree": 0}, "on_each_pair's_order": {"agree": 3, "disagree": 0}, "mean_difference": -0.567, "mean_absolute_difference_as_percent_of_the_mean_size": 0.5, "mean_absolute_difference_in_changes_between_members_as_percent_of_their_mean_size": 0.9}, "HSE06 against r²SCAN+rVV10": {"on_each_member's_sign": {"agree": 3, "disagree": 0}, "on_each_pair's_order": {"agree": 3, "disagree": 0}, "mean_difference": -7.87, "mean_absolute_difference_as_percent_of_the_mean_size": 7.6, "mean_absolute_difference_in_changes_between_members_as_percent_of_their_mean_size": 15.3}}}, {"quantity": "the polarisation that reverses by the layered hexagonal structure, in μC/cm²", "methods_and_checks": ["DFT, from structures that the learned potential PET-MAD proposed. Each semilocal functional has its own relaxations, and any other method is a single point on those of r²SCAN+rVV10. A film is a bulk cell, strained from its own composition's stress-free wurtzite phase. The nearest checks against measurements follow, for r²SCAN+rVV10. The polarisation, against the remanent one of AlScN, AlBN, AlYN, AlGdN, GaScN and ZnMgO films: 7% off on 15 values (mark 10%); the changes are 37% off; 6 of 6 go the right way. This met our marks."], "members": [{"member": "-2%", "r²SCAN+rVV10": 139.5, "r²SCAN": 138.7, "PBEsol": 139.2, "LDA": 142.1}, {"member": "0%", "r²SCAN+rVV10": 130.9, "r²SCAN": 130.4, "PBEsol": 130.6, "LDA": 133.2}, {"member": "2%", "r²SCAN+rVV10": 123.0, "r²SCAN": 122.8, "PBEsol": 122.7, "LDA": 124.9}], "agreement": {"margin": 0.3, "all methods": {"on_each_member's_sign": {"agree": 3, "disagree": 0}, "on_each_pair's_order": {"agree": 3, "disagree": 0}}, "r²SCAN against r²SCAN+rVV10": {"on_each_member's_sign": {"agree": 3, "disagree": 0}, "on_each_pair's_order": {"agree": 3, "disagree": 0}, "mean_difference": -0.5, "mean_absolute_difference_as_percent_of_the_mean_size": 0.4, "mean_absolute_difference_in_changes_between_members_as_percent_of_their_mean_size": 3.6}, "PBEsol against r²SCAN+rVV10": {"on_each_member's_sign": {"agree": 3, "disagree": 0}, "on_each_pair's_order": {"agree": 3, "disagree": 0}, "mean_difference": -0.3, "mean_absolute_difference_as_percent_of_the_mean_size": 0.2, "mean_absolute_difference_in_changes_between_members_as_percent_of_their_mean_size": 0.0}, "LDA against r²SCAN+rVV10": {"on_each_member's_sign": {"agree": 3, "disagree": 0}, "on_each_pair's_order": {"agree": 3, "disagree": 0}, "mean_difference": 2.27, "mean_absolute_difference_as_percent_of_the_mean_size": 1.7, "mean_absolute_difference_in_changes_between_members_as_percent_of_their_mean_size": 4.2}}}]}